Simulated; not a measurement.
{"formula": "MgTiO3", "space_group": "R3c", "property": "point defect", "of": {"defect": "F on O's site"}, "method": {"name": "r²SCAN supercell at one k-point, searched from several starting structures in PBEsol, corrected for its size, and set against HSE06's band edges", "program": "VASP 6.6.1, with our DFT code for the band edges and the permittivity, and pydefect 0.10.1 for the correction", "known_error": "Twenty donors' levels were 0.15 eV from measured ones on average, but the seven deeper than 0.1 eV were 0.4 off and the worst 1.4; formation energies were 0.5 eV off for Schottky and Frenkel pairs, nearly all in halides, and a like calculation of neutral oxygen vacancies was 0.8 eV off."}, "notes": ["Charges from +1 to −1 were calculated, in a supercell of 80 atoms whose images lie 10.1 Å apart. There, at one mean-value k-point, away from Γ, VASP relaxed eight defect structures with PBEsol, and then, with r²SCAN, the best at each charge that the defect held. A relaxation stops, often at its first step in the second functional, once it is predicted to gain under 4 meV more in the first or 8 meV in the second, and that gain is counted. One that runs out of steps may have up to 50 meV left. The size correction (after Kumagai and Oba) uses a static permittivity of 17 to 24 by axis.", "Only the nearest neighbours are listed, so longer bonds may be left out. In such a compound of Ti, HSE06's gap may be too wide as well as too narrow, and the levels' depths err with it. The edges' error also passes into the formation energies of charged states, and of those with a shallow or localised carrier.", "The remaining notes are on the crystal's structure and ground state.", "In a wide-gap oxide of Ti, V, Nb, Ta, Mo or W, the gap in r²SCAN is typically 0 to 15% below the measured edge of absorption, by our tests."], "caution": "Some of these results are doubtful; see the notes after them.", "structure": {"cell": {"a": 5.069, "c": 13.74}, "sites": [["Mg", "6a", 0, 0, 0], ["Ti", "6a", 0, 0, 0.2141], ["O", "18b", 0.0426, 0.3465, 0.2735]], "relaxed_in": "r²SCAN", "starting_structure": "a calculated one from the Materials Cloud three-dimensional crystals database, as copied in the data set Massive Atomic Diversity"}, "values": {"host_band_gap_eV": 5.11, "stable_charges": [1, 0], "further_charges_may_be_stable": true, "transition_levels": [{"charges": "+1/0", "above_valence_band_eV": 4.12, "below_conduction_band_eV": 0.99, "kind": "electron localised at the defect"}], "formation_energy_with_fermi_level_at_valence_band_top_eV": {"+1": -3.47, "0": 0.65}, "formation_energy_with_fermi_level_in_mid_gap_eV": -0.92, "growth_for_these_energies": {"favours_the_defect": "most", "chemical_potentials_from_elements_at_0_K_eV": {"F": -4.82, "O": -4.15}, "in_equilibrium_with": ["solid Mg₂TiO₄ from the Materials Project", "solid MgF₂ from the Materials Project", "solid Mg₁₁Ti₂₅O₆₀ from the Materials Project"]}, "unpaired_electrons": {"+1": 0, "0": 1}, "capture_of_a_carrier": {"charge_before": 0, "captures": "hole", "zero_phonon_line_eV": 4.12, "relaxation_energy_eV": 0.92, "mean_phonon_energy_meV": 81, "huang_rhys_factor": 11.3, "classical_barrier_to_nonradiative_capture_eV": 2.78, "emission_peak_if_radiative_eV": 3.2, "emission_width_at_300_K_eV": 0.67}}, "ground_state": {"method": "r²SCAN", "program": "our DFT code", "energy_above_hull_meV_per_atom": 21, "magnetic_order": "none"}, "notes_on_the_results": {"notes": ["Aligned by the mean electrostatic potential, HSE06's valence-band top lies 0.71 eV below r²SCAN's, and its conduction-band bottom 0.54 eV above r²SCAN's, whose gap is 3.86 eV with the supercell's settings. Unless it is said below, a deep level stays put while those edges move, so its depth changes by that edge's shift.", "At the level (+1/0) the electron is localised on a single Ti (one with 1 F and 5 O neighbours). Its energy is taken from the orbital that it fills, in the distorted cell with that orbital empty, since r²SCAN would spread it out, and moves with the conduction-band bottom from r²SCAN to HSE06. It isn't known whether the defect can turn negative, since no starting structure put a second electron into the first one's distortion.", "At a charge of +1, it has 2 Mg at 2.05 to 2.21 Å and 2 Ti at 2.08 to 2.31 Å, where O had 2 Ti at 1.85 to 2.14 Å and 2 Mg at 2.05 to 2.14 Å. At a charge of 0 the defect has the localised electron. 83% of its orbital is on one Ti. The Ti's 5 bonds to O, of 1.84 to 2.11 Å, lengthen by between 0.02 and 0.13 Å, and its bond to F, of 2.08 Å, lengthens by 0.02 Å.", "These energies put the crystal 1 meV per atom above its competing phases of other formulas, which is within the functional's error, so it is taken as level with them, which narrows the chemical potentials' range or fixes them.", "At a charge of 0 the defect can capture a hole from the valence-band top, which frees 4.12 eV. The atoms then move, by 1.2 amu^½ Å in mass-weighted distance, and give 0.92 eV to phonons, so the emission peaks at 3.20 eV. Of that relaxation, 0.34 eV is the correction for the cell's size, mostly for the ions' polarisation beyond it. The motion and its forces are only those within the cell. By the forces that set off that motion, the phonons' mean energy is 81 meV, and so the Huang–Rhys factor is 11. That makes the band 0.64 eV wide at half its height in the cold, and 0.67 eV at 300 K. The two states' parabolas cross 2.8 eV up, which is the classical barrier to capture without light. Any error in HSE06's gap passes into these energies. Stiff modes rule the phonons' mean energy, so the Huang–Rhys factor is a lower bound. The hole is taken from its band's edge, though by this method it first traps itself in this crystal, by 0.64 eV, which would lower the zero-phonon line by as much. In our tests in GaN, this method's emission peaks were 0.15 to 0.9 eV too low.", "At a charge of −1 the extra electrons spread widely from each of the search's usual starting structures that settled in PBEsol, whose conduction band lies too low. So four distorted starting structures were relaxed again at a k-point where that band lies 0.09 eV higher. None gave a settled structure with those electrons localised in the gap. A DX centre isn't ruled out.", "By this method an electron also traps itself in the perfect crystal, by 0.50 eV, so no more than the rest of its depth binds it to the defect.", "F₂ and O₂ are taken as no richer than at 1000 K and 1 bar, and all else is at 0 K. With the Fermi level less than 3.47 eV above the valence-band top its energy is below zero, so it would form until it had pushed the Fermi level back.", "The remaining notes are on the crystal's structure and ground state.", "The crystal lies 21 meV per atom above another structure of this formula, a measured one (COD 9003758) in space group R-3."]}, "run_times": {"this_property": ["Our DFT code, r²SCAN single point (10 atoms, 108 k-points): 6 s on 4 vCPUs (AMD EPYC).", "Our DFT code, HSE06 single point with band energies (10 atoms, 4×4×4 k-mesh, bands at 4 k-points): 18 s on 16 vCPUs (AMD EPYC).", "Our DFT code, r²SCAN single point with band energies (10 atoms, 6×6×6 k-mesh, bands at 4 k-points): 10 s on 4 vCPUs (AMD EPYC).", "Our DFT code, r²SCAN DFPT Γ-point phonons, permittivity and Born charges with their ground state (10 atoms, 108 k-points, further k-points of its own for the field's response): 14 s on 16 vCPUs (AMD EPYC).", "pydefect, finite-size charge corrections, 11 runs: 2 to 3 s each on 4 vCPUs (AMD EPYC), summing to 30 s.", "Its runs, timed or not, include those on the perfect crystal, and any on an element, but not those behind its hull of competing phases."]}}